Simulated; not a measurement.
{"formula": "SrAg2SnSe2S2", "space_group": "C2", "property": "Seebeck coefficient against doping and temperature", "of": {"carriers": "electrons"}, "method": {"name": "Boltzmann equation at a constant relaxation time, on HSE06's bands with spin–orbit coupling, as our own script fitted them to its levels and r²SCAN's", "program": "The DFT code and BoltzTraP2 26.3.1", "known_error": "In our tests on 16 doped crystals with gaps under 1 eV in r²SCAN, it missed 66 measured coefficients by 20 μV/K in the median, and nine in ten by under 70."}, "notes": ["BoltzTraP2 interpolated the bands from 218 k-points that symmetry leaves distinct, and misses further points near the edges by about 1 meV.", "Each mass is that of one parabolic band with as many electrons and the same conductivity or Seebeck coefficient. Those are of the electrons alone, and count the undoped crystal's own among them.", "The values without an axis are for grains of all orientations side by side. In so low a symmetry the axes are the conductivity's principal ones, which are found anew at each doping and temperature.", "While one sign of carrier conducts, the coefficient depends on how the relaxation time changes with energy, and not on its length. The second set of values has scattering in proportion to the density of states, which in doped crystals missed measurements by more, nearly always falling short, and sometimes had the wrong sign.", "Doping only moves the Fermi level in the static crystal's bands, which is crude at 10²¹ per cm³. Phonon drag and polarons are left out, and whether the crystal can be so doped or so heated isn't calculated.", "The remaining notes are on the crystal's structure and ground state.", "r²SCAN+rVV10 puts Cu's and Ag's filled d levels too high, so such a compound's gap is typically 0.6 to 1.1 eV too narrow, and can close."], "caution": "Some of these results are doubtful; see the notes after them.", "structure": {"cell": {"a": 10.641, "b": 7.027, "c": 7.218, "beta": 132.26}, "sites": [["Ag", "4c", 0.1878, 0, 0.6705], ["Sr", "2a", 0, -0.0101, 0], ["Sn", "2b", 0, 0.5036, 0.5], ["Se", "4c", 0.1782, 0.2902, 0.8809], ["S", "4c", 0.1791, 0.6978, 0.485]], "relaxed_in": "r²SCAN+rVV10", "starting_structure": "a calculated one from the Open Quantum Materials Database"}, "values": {"net_doping_per_cm3": [1e+18, 1e+19, 1e+20, 1e+21], "seebeck_coefficient_microvolt_per_K": {"300 K": [-330, -150, -41, null], "600 K": [-422, -230, -80, null], "900 K": [-460, -286, -123, null]}, "seebeck_coefficient_with_scattering_by_density_of_states_microvolt_per_K": {"300 K": [-278, -108, -15, null], "600 K": [-366, -178, -34, null], "900 K": [-407, -224, -57, null]}, "seebeck_coefficient_by_axis_microvolt_per_K": {"best conducting": {"300 K": [-331, -151, -43, null], "600 K": [-424, -233, -83, null], "900 K": [-467, -289, -124, null]}, "second": {"300 K": [-328, -147, -36, null], "600 K": [-416, -224, -73, null], "900 K": [-440, -277, -118, null]}, "third": {"300 K": [-331, -150, -42, null], "600 K": [-424, -232, -82, null], "900 K": [-472, -290, -124, null]}}, "conductivity_over_relaxation_time_1e18_per_ohm_m_s": {"300 K": [0.1, 1.0, 8.4, null], "600 K": [0.095, 0.94, 7.9, null], "900 K": [0.088, 0.84, 7.0, null]}, "conductivity_over_relaxation_time_by_axis_1e18_per_ohm_m_s": {"best conducting": {"300 K": [0.15, 1.5, 13, null], "600 K": [0.14, 1.4, 12, null], "900 K": [0.13, 1.3, 11, null]}, "second": {"300 K": [0.09, 0.87, 6.6, null], "600 K": [0.082, 0.79, 6.2, null], "900 K": [0.074, 0.69, 5.4, null]}, "third": {"300 K": [0.066, 0.65, 5.6, null], "600 K": [0.063, 0.62, 5.3, null], "900 K": [0.059, 0.56, 4.7, null]}}, "undoped_seebeck_coefficient_microvolt_per_K": {"600 K": -109, "900 K": -59}, "undoped_seebeck_coefficient_with_scattering_by_density_of_states_microvolt_per_K": {"600 K": -322, "900 K": -207}, "undoped_seebeck_coefficient_by_axis_microvolt_per_K": {"best conducting": {"600 K": -195, "900 K": -128}, "second": {"600 K": 103, "900 K": 113}, "third": {"600 K": -308, "900 K": -214}}, "undoped_conductivity_over_relaxation_time_1e18_per_ohm_m_s": {"600 K": 0.00078, "900 K": 0.021}, "undoped_conductivity_over_relaxation_time_by_axis_1e18_per_ohm_m_s": {"best conducting": {"600 K": 0.0011, "900 K": 0.029}, "second": {"600 K": 0.00084, "900 K": 0.022}, "third": {"600 K": 0.00043, "900 K": 0.011}}, "undoped_carriers_of_each_sign_per_cm3": {"600 K": 4700000000000000.0, "900 K": 1.3e+17}, "fermi_level_above_the_conduction_band_bottom_eV": {"300 K": [-0.03, 0.05, 0.25, null], "600 K": [-0.12, 0.01, 0.23, null], "900 K": [-0.24, -0.05, 0.2, null]}, "conductivity_mass_in_electron_masses": {"300 K": [0.28, 0.28, 0.34, null], "600 K": [0.3, 0.3, 0.36, null], "900 K": [0.33, 0.34, 0.4, null]}, "seebeck_mass_in_electron_masses": {"300 K": [0.28, 0.28, 0.29, null], "600 K": [0.29, 0.29, 0.3, null], "900 K": [0.3, 0.3, 0.33, null]}, "highest_power_factor_over_relaxation_time_1e10_W_per_m_K2_s": {"300 K": 2.3, "600 K": 6.0, "900 K": 12}, "doping_at_that_power_factor_per_cm3": {"300 K": 1e+19, "600 K": 4e+19, "900 K": 7e+20}, "seebeck_coefficient_at_that_power_factor_microvolt_per_K": {"300 K": -132, "600 K": -138, "900 K": -73}, "with_a_coefficient_of_at_least_100_microvolt_per_K": {"highest_power_factor_over_relaxation_time_1e10_W_per_m_K2_s": {"900 K": 11}, "doping_at_that_power_factor_per_cm3": {"900 K": 7e+19}, "seebeck_coefficient_at_that_power_factor_microvolt_per_K": {"900 K": -140}}, "gap_of_these_bands_eV": 0.83}, "ground_state": {"method": "r²SCAN+rVV10", "program": "dft", "energy_above_hull_meV_per_atom": 25, "magnetic_order": "none"}, "notes_on_the_results": {"notes": ["The bands are r²SCAN's, corrected by a fit to HSE06's own levels at 40 k-points. Near the edges the fit misses a point that is left out of it by about 2 meV, on average.", "The bands have a gap of 0.83 eV, against a gap of 0.37 eV in r²SCAN with spin–orbit coupling.", "Within 0.3 eV of their bottom, the conduction bands have minima at Γ (one valley).", "The undoped crystal's own electrons and holes change the coefficient by 10 μV/K or more up to 10¹⁸ per cm³ at 900 K, and the second set's often at heavier doping and lower temperature too. Those values hang on the gap, and on giving electrons and holes the same relaxation time.", "The undoped values hang on the gap, and the coefficient above all on the assumption that electrons and holes have the same relaxation time. At 600 K they hold only for a perfect crystal, since a real one's defects can outnumber so few carriers. At 300 K the gap is too wide for the sums to give them.", "A null Seebeck coefficient at one doping is where the Fermi level would lie over 0.5 eV beyond the gap, which wasn't calculated.", "The highest power factor is sought among the dopings of 10¹⁷ to 10²¹ per cm³ that give the coefficient the carriers' own sign, and leave the Fermi level within 0.5 eV of the gap. At 900 K it is still rising at one of those limits. At 900 K its coefficient is under 100 μV/K in size, so the carriers' own conduction of heat would leave a poor thermoelectric."]}, "run_times": {"this_property": ["r²SCAN single point, 2 runs (8 atoms): 14 s (60 k-points) and 22 s (192 k-points) on 4 vCPUs (AMD EPYC).", "r²SCAN single point with band energies (8 atoms, 108 k-points, bands at 164 k-points): 20 s on 16 vCPUs (AMD EPYC).", "r²SCAN single point with band energies (8 atoms, 108 k-points, bands at 10 k-points): 20 s on 4 vCPUs (AMD EPYC).", "r²SCAN+SOC single point with band energies, 5 runs (8 atoms, 100 k-points): from 9 s (bands at 5 k-points) to 41 s (bands at 97 k-points) on 16 vCPUs, summing to 2.1 min.", "Gaussian-process model of a hybrid's correction to the bands, 3 runs: 1 s each on 4 vCPUs (Intel Xeon), summing to 3 s.", "HSE06+SOC single point with band energies, 2 runs (8 atoms, 3×3×3 k-mesh, light settings): 2.7 min (bands at 12 k-points) and 3.4 min (bands at 18 k-points) on 16 vCPUs (Intel Xeon).", "BoltzTraP2, band interpolation and Boltzmann transport (8 atoms, 4 bands, 218 irreducible k-points): 11 s on 4 vCPUs (Intel Xeon).", "BoltzTraP2, band interpolation and search for valleys (8 atoms, 4 bands, 218 irreducible k-points): 10 s on 4 vCPUs (Intel Xeon).", "Together these used 2.4 vCPU-hours."]}}